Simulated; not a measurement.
{"formula": "InS", "space_group": "Pnnm", "property": "orbital make-up of the electronic states", "method": {"name": "r²SCAN, with Löwdin's projections of the states", "program": "our DFT code", "known_error": "In our tests on 61 crystals, our DFT code and VASP agreed within 0.05 eV on a centre and 1 point on a share nine times in ten, but another choice of orbitals often changes a share by 10 to 60% of itself, and typically moves a centre by 0.1 eV, or by 0.3 for an early metal's d and 0.7 for a metal's p."}, "notes": ["Our DFT code projects the states on free atoms' orbitals, made orthogonal by Löwdin's method, and our own script averages over energy, so counts and shares are approximate.", "A shell's centre is the mean energy of the middle 80% of its filled states, over all its element's atoms, and its marks are the means around their 10% and 90% points. Its count includes its share of the bonds, so a formally empty shell has one too.", "Energies are from the valence-band top, and states are counted down to −17 eV. A shell may have gaps between its marks, so its centre is a mean and needn't be a level. Weight in a distant band can pull a mark far out, and the centre too.", "The shares of the highest filled and the lowest empty state are means over any states that are degenerate with them. Those within 0.3 eV can differ, since a flatter band nearby can outweigh that state.", "The rest of the states lies in shells that aren't named, such as most elements' outer s, or in no orbital, as between the atoms.", "These states are calculated without spin–orbit coupling, which would split In 5p.", "The remaining notes are on the crystal's structure and ground state.", "The gap in r²SCAN is typically 20 to 30% too narrow, by our tests."], "structure": {"cell": {"a": 4.707, "b": 10.658, "c": 3.963}, "sites": [["In", "4g", 0.124, 0.1194, 0], ["S", "4g", 0.042, 0.6553, 0]], "relaxed_in": "r²SCAN", "starting_structure": "a calculated one from the Materials Project"}, "values": {"filled_shells": {"In 5s": {"electrons_per_atom": 1.1, "centre_eV": -5.03, "lower_mark_eV": -9.8, "upper_mark_eV": -1.5}, "In 5p": {"electrons_per_atom": 1.6, "centre_eV": null, "lower_mark_eV": null, "upper_mark_eV": -0.8}, "S 3p": {"electrons_per_atom": 4.6, "centre_eV": -2.44, "lower_mark_eV": -5.3, "upper_mark_eV": -0.8}}, "shares_within_0.3_eV_of_the_valence_band_top_percent": {"S 3p": 72, "In 5p": 16, "In 5s": 9, "the rest": 3}, "shares_within_0.3_eV_of_the_conduction_band_bottom_percent": {"In 5s": 48, "S 3p": 28, "In 5p": 11, "the rest": 12}, "shares_of_the_highest_filled_state_percent": {"S 3p": 76, "In 5p": 12, "In 5s": 10, "the rest": 2}, "shares_of_the_lowest_empty_state_percent": {"In 5s": 49, "S 3p": 27, "In 5p": 12, "the rest": 12}}, "ground_state": {"method": "r²SCAN", "program": "our DFT code", "energy_above_hull_meV_per_atom": 0, "magnetic_order": "none"}, "notes_on_the_results": {"notes": ["Part of In 5p lies far down, among the s bands, which pull its lower mark down to −12.5 eV, and can pull its centre too, which comes out at −4.18 eV, so neither is given as a value.", "The remaining notes are on the crystal's structure and ground state.", "The crystal's relaxation began in space group P2_1/c with 8 atoms in the primitive cell, and ended within 0.03 Å of the higher symmetry of space group Pnnm."]}, "run_times": {"this_property": ["Our DFT code, r²SCAN single point with density of states (8 atoms, 126 k-points, 1,008-point k-mesh for the density of states): 14 s on 16 vCPUs (Intel Xeon)."]}}